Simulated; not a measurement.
{"formula": "AgAlBr3Cl", "space_group": "P1", "property": "orbital make-up of the electronic states", "method": {"name": "r²SCAN+rVV10, with Löwdin's projections of the states", "program": "our DFT code", "known_error": "In our tests on 61 crystals, our DFT code and VASP agreed within 0.05 eV on a centre and 1 point on a share nine times in ten, but another choice of orbitals often changes a share by 10 to 60% of itself, and typically moves a centre by 0.1 eV, or by 0.3 for an early metal's d and 0.7 for a metal's p."}, "notes": ["Our DFT code projects the states on free atoms' orbitals, made orthogonal by Löwdin's method, and our own script averages over energy, so counts and shares are approximate.", "A shell's centre is the mean energy of the middle 80% of its filled states, over all its element's atoms, and its marks are the means around their 10% and 90% points. Its count includes its share of the bonds, so a formally empty shell has one too.", "Energies are from the valence-band top, and states are counted down to −12 eV, or −17 for Al 3p, Br 4p and Cl 3p. A shell may have gaps between its marks, so its centre is a mean and needn't be a level. Weight in a distant band can pull a mark far out, and the centre too.", "The shares of the highest filled and the lowest empty state are means over any states that are degenerate with them. Those within 0.3 eV can differ, since a flatter band nearby can outweigh that state.", "These states are calculated without spin–orbit coupling, which would split Br 4p.", "The remaining notes are on the crystal's structure and ground state.", "r²SCAN+rVV10 puts Cu's and Ag's filled d levels too high, so such a compound's gap is typically 1 to 2 eV too narrow, and can close."], "caution": "Some of these results are doubtful; see the notes after them.", "structure": {"cell": {"a": 5.784, "b": 5.811, "c": 6.681, "alpha": 115.11, "beta": 114.23, "gamma": 92.19}, "sites": [["Ag", "1a", 0, 0, 0], ["Al", "1a", 0.7594, 0.2515, 0.5062], ["Br", "1a", 0.143, 0.5859, 0.7521], ["Br", "1a", 0.4401, 0.3944, 0.2753], ["Br", "1a", 0.613, 0.1591, 0.7452], ["Cl", "1a", 0.8384, 0.9053, 0.2773]], "relaxed_in": "r²SCAN+rVV10", "starting_structure": "a calculated one from the Open Quantum Materials Database"}, "values": {"filled_shells": {"Ag 4d": {"electrons_per_atom": 9.9, "centre_eV": -1.63, "lower_mark_eV": -3.1, "upper_mark_eV": -0.3}, "Al 3p": {"electrons_per_atom": 1.5, "centre_eV": null, "lower_mark_eV": null, "upper_mark_eV": -1.9}, "Br 4p": {"electrons_per_atom": 5.4, "centre_eV": -1.96, "lower_mark_eV": -3.8, "upper_mark_eV": -0.3}, "Cl 3p": {"electrons_per_atom": 5.5, "centre_eV": -2.62, "lower_mark_eV": -4.4, "upper_mark_eV": -0.8}}, "shares_within_0.3_eV_of_the_valence_band_top_percent": {"Br 4p": 55, "Ag 4d": 37, "Cl 3p": 6, "Al 3p": 1, "the rest": 1}, "shares_within_0.3_eV_of_the_conduction_band_bottom_percent": {"Br 4p": 12, "Cl 3p": 2, "Al 3p": 1, "the rest": 85}, "shares_of_the_highest_filled_state_percent": {"Br 4p": 53, "Ag 4d": 35, "Cl 3p": 10, "the rest": 1}, "shares_of_the_lowest_empty_state_percent": {"Br 4p": 11, "Cl 3p": 2, "the rest": 87}}, "ground_state": {"method": "r²SCAN+rVV10", "program": "our DFT code", "energy_above_hull_meV_per_atom": 12, "magnetic_order": "none"}, "notes_on_the_results": {"notes": ["Part of Al 3p lies far down, among the s bands, which pull its lower mark down to −14.5 eV, and can pull its centre too, which comes out at −7.09 eV, so neither is given as a value.", "The rest of the states lies in shells that aren't named, such as most elements' outer s, or in no orbital, as between the atoms. At the conduction-band bottom it is so large that the named shells are a poor description. Most metals' empty p shells aren't projected on, so their neighbours' counts and shares take in part of that weight."]}, "run_times": {"this_property": ["Our DFT code, r²SCAN+rVV10 single point with density of states (6 atoms, 5×5×5 k-mesh, 11×11×11 k-mesh for the density of states): 27 s on 16 vCPUs (Intel Xeon)."]}}